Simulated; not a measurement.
{"formula": "TlNi2Se2", "space_group": "I4/mmm", "property": "phonon-limited electrical resistivity", "method": {"name": "An attempt at harmonic phonons and their coupling to each spin's electrons by linear response in PBEsol, without spin–orbit coupling", "program": "dft", "known_error": "It leaves out magnons and disorder of the spins, and in our tests it gave 0.24 to 0.79 times the measured resistivities of seven magnets that are ordered at 300 K, and Fe's current a polarisation of 21%, against 77% measured in a film (arXiv:2412.20531)."}, "notes": ["It's in PBEsol since we don't run r²SCAN's linear response on magnets.", "The remaining notes are on the crystal's structure and ground state.", "r²SCAN can give a metal moments that are too large, or that the real one lacks, and can choose the wrong order."], "caution": "The crystal's structure or ground state is in some doubt; see the notes after the results.", "structure": {"cell": {"a": 3.721, "c": 14.603}, "sites": [["Tl", "2a", 0, 0, 0], ["Ni", "4d", 0, 0.5, 0.25], ["Se", "4e", 0, 0, 0.3517]], "relaxed_in": "r²SCAN", "starting_structure": "a measured one from the Crystallography Open Database"}, "values": {"resistivity_300K_microohm_cm": null}, "measured": ["The measured resistivity is 108.1 μΩ cm, along c, at 300 K, by electrical transport measurements, on a single crystal (Wang et al., arXiv:1303.4658, 2013).", "The measured resistivity is 68.69 μΩ cm, in the basal plane, at 300 K, by electrical transport measurements, on a single crystal (Wang et al., arXiv:1303.4658, 2013).", "A measured resistivity includes scattering by defects, and in a magnet by spins."], "ground_state": {"method": "r²SCAN", "program": "dft", "energy_above_hull_meV_per_atom": 39, "magnetic_order": "antiferromagnetic"}, "notes_on_the_results": {"notes": ["No value is given. PBEsol loses its moments, so the response would be of another state than the ground state's. Either state may be the real one.", "The remaining notes are on the crystal's structure and ground state.", "Its cell's c ends 9% longer than in the measured structure from which it began, which is beyond the usual error."]}, "run_times": {"this_property": ["PBEsol single point (10 atoms, 50 k-points, spin-polarised): 5 s on 4 vCPUs (AMD EPYC).", "PBEsol relaxation, 3 runs (10 atoms): from 6 s (486 k-points, spin-polarised, 2 steps) to 21 s (196 k-points, spin-polarised, 10 steps) on 16 vCPUs (AMD EPYC), summing to 34 s.", "PBEsol relaxation (10 atoms, 196 k-points, 2 steps): 9 s on 4 vCPUs (AMD EPYC).", "Together these used 10 vCPU-minutes."]}}